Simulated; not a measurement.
{"series": "Al0.67Sc0.33N with n Hf on cation sites and n C on anion sites, in a cell of 48 formula units, stress-free", "what_changes": "the number n", "about": "These values are gathered from the members' own records, and the series may have further members that aren't given here. A pair of members is compared in the methods that have both. The methods disagree on it if two put it in opposite orders, each by more than any stated margin, and it's otherwise too close to tell if one is within that margin. Signs are counted likewise. A percentage is null where the mean size is within the margin. Agreement between methods doesn't show that they're right.", "quantities": [{"quantity": "the rock salt phase's energy over the wurtzite phase's, in meV per formula unit", "methods_and_checks": ["DFT, from structures that the learned potential PET-MAD proposed. Each semilocal functional has its own relaxations, and any other method is a single point on those of r²SCAN+rVV10. Rock salt's cations are always quasi-random. The nearest checks against measurements follow, for r²SCAN+rVV10. The dopant's share past which rock salt is lower than wurtzite, against where it first appears in films: 33% off on 4 values (mark 25%). This missed our marks. It's 49% against 35 to 40% in AlScN, 37% against 58% in ZnMgO, and 19% against 30% in AlCrN."], "members": [{"member": "n = 0 (Al32Sc16N48)", "r²SCAN+rVV10": 101.9, "r²SCAN": 147.4, "PBEsol": 26.4, "LDA": 3.3, "HSE06": 109.0}, {"member": "n = 1 (Al31Sc16HfCN47)", "r²SCAN+rVV10": 96.7, "r²SCAN": 141.9, "PBEsol": 23.3, "LDA": 1.5, "HSE06": 105.0}, {"member": "n = 2 (Al30Sc16Hf2C2N46)", "r²SCAN+rVV10": 100.6, "r²SCAN": 145.8, "PBEsol": 26.5, "LDA": 6.1, "HSE06": 109.2}, {"member": "n = 4 (Al28Sc16Hf4C4N44)", "r²SCAN+rVV10": 79.7, "r²SCAN": 124.8, "PBEsol": 7.9, "LDA": -11.7, "HSE06": 90.0}], "agreement": {"margin": 2.0, "all methods": {"on_each_member's_sign": {"agree": 2, "disagree": 1, "too_close_to_tell": 1}, "on_each_pair's_order": {"agree": 4, "disagree": 0, "too_close_to_tell": 2}}, "r²SCAN against r²SCAN+rVV10": {"on_each_member's_sign": {"agree": 4, "disagree": 0}, "on_each_pair's_order": {"agree": 5, "disagree": 0, "too_close_to_tell": 1}, "mean_difference": 45.2, "mean_absolute_difference_as_percent_of_the_mean_size": 47.8, "mean_absolute_difference_in_changes_between_members_as_percent_of_their_mean_size": 1.7}, "PBEsol against r²SCAN+rVV10": {"on_each_member's_sign": {"agree": 4, "disagree": 0}, "on_each_pair's_order": {"agree": 5, "disagree": 0, "too_close_to_tell": 1}, "mean_difference": -73.7, "mean_absolute_difference_as_percent_of_the_mean_size": 77.8, "mean_absolute_difference_in_changes_between_members_as_percent_of_their_mean_size": 16.7}, "LDA against r²SCAN+rVV10": {"on_each_member's_sign": {"agree": 2, "disagree": 1, "too_close_to_tell": 1}, "on_each_pair's_order": {"agree": 4, "disagree": 0, "too_close_to_tell": 2}, "mean_difference": -94.9, "mean_absolute_difference_as_percent_of_the_mean_size": 100.2, "mean_absolute_difference_in_changes_between_members_as_percent_of_their_mean_size": 31.6}, "HSE06 against r²SCAN+rVV10": {"on_each_member's_sign": {"agree": 4, "disagree": 0}, "on_each_pair's_order": {"agree": 5, "disagree": 0, "too_close_to_tell": 1}, "mean_difference": 8.57, "mean_absolute_difference_as_percent_of_the_mean_size": 9.1, "mean_absolute_difference_in_changes_between_members_as_percent_of_their_mean_size": 14.0}}}, {"quantity": "the wurtzite phase's gap, in eV", "methods_and_checks": ["DFT, from structures that the learned potential PET-MAD proposed. Each semilocal functional has its own relaxations, and any other method is a single point on those of r²SCAN+rVV10. The gap counts a defect's level. The nearest checks against measurements follow. The HSE06 gap, against AlScN, AlBN, AlYN and ZnMgO films: 12% off on 13 values (mark 10%); the changes are 39% off; 7 of 8 go the right way. This missed our marks."], "members": [{"member": "n = 0 (Al32Sc16N48)", "r²SCAN+rVV10": 3.7, "r²SCAN": 3.75, "PBEsol": 3.19, "LDA": 3.14, "HSE06": 4.58}, {"member": "n = 1 (Al31Sc16HfCN47)", "r²SCAN+rVV10": 3.07, "r²SCAN": 3.08, "PBEsol": 2.68, "LDA": 2.61, "HSE06": 3.84}, {"member": "n = 2 (Al30Sc16Hf2C2N46)", "r²SCAN+rVV10": 2.61, "r²SCAN": 2.64, "PBEsol": 2.19, "LDA": 2.1, "HSE06": 3.34}, {"member": "n = 4 (Al28Sc16Hf4C4N44)", "r²SCAN+rVV10": 2.46, "r²SCAN": 2.52, "PBEsol": 1.99, "LDA": 1.86, "HSE06": 3.22}], "agreement": {"margin": 0.03, "all methods": {"on_each_member's_sign": {"agree": 4, "disagree": 0}, "on_each_pair's_order": {"agree": 6, "disagree": 0}}, "r²SCAN against r²SCAN+rVV10": {"on_each_member's_sign": {"agree": 4, "disagree": 0}, "on_each_pair's_order": {"agree": 6, "disagree": 0}, "mean_difference": 0.0375, "mean_absolute_difference_as_percent_of_the_mean_size": 1.3, "mean_absolute_difference_in_changes_between_members_as_percent_of_their_mean_size": 4.1}, "PBEsol against r²SCAN+rVV10": {"on_each_member's_sign": {"agree": 4, "disagree": 0}, "on_each_pair's_order": {"agree": 6, "disagree": 0}, "mean_difference": -0.447, "mean_absolute_difference_as_percent_of_the_mean_size": 15.1, "mean_absolute_difference_in_changes_between_members_as_percent_of_their_mean_size": 9.8}, "LDA against r²SCAN+rVV10": {"on_each_member's_sign": {"agree": 4, "disagree": 0}, "on_each_pair's_order": {"agree": 6, "disagree": 0}, "mean_difference": -0.532, "mean_absolute_difference_as_percent_of_the_mean_size": 18.0, "mean_absolute_difference_in_changes_between_members_as_percent_of_their_mean_size": 11.2}, "HSE06 against r²SCAN+rVV10": {"on_each_member's_sign": {"agree": 4, "disagree": 0}, "on_each_pair's_order": {"agree": 6, "disagree": 0}, "mean_difference": 0.785, "mean_absolute_difference_as_percent_of_the_mean_size": 26.5, "mean_absolute_difference_in_changes_between_members_as_percent_of_their_mean_size": 11.0}}}, {"quantity": "the barrier to uniform reversal by the layered hexagonal structure, in meV per formula unit", "methods_and_checks": ["DFT, from structures that the learned potential PET-MAD proposed. Each semilocal functional has its own relaxations, and any other method is a single point on those of r²SCAN+rVV10. A barrier is its top over the starting state, so it leaves out the larger climb from any lower structure on the way. Barriers have no measured values. The nearest checks against measurements follow, for r²SCAN+rVV10. The steepest slope of a uniform reversal's energy against its polarisation, in stress-free cells, against alloy films' coercive fields: 4.0 times as large on 9 values (mark 50%). This missed our marks. In clamped AlScN it's 6 times. Films switch by nuclei and moving walls. That slope's relative changes, against those of coercive fields: the changes are 39% off; 12 of 14 go the right way. This met our marks."], "members": [{"member": "n = 0 (Al32Sc16N48)", "r²SCAN+rVV10": 81.8, "r²SCAN": 91.2, "PBEsol": 52.7, "LDA": 46.0, "HSE06": 80.3}, {"member": "n = 1 (Al31Sc16HfCN47)", "r²SCAN+rVV10": 79.4, "r²SCAN": 88.7, "PBEsol": 49.6, "LDA": 43.4, "HSE06": 78.2}, {"member": "n = 2 (Al30Sc16Hf2C2N46)", "r²SCAN+rVV10": 75.5, "r²SCAN": 84.8, "PBEsol": 45.4, "LDA": 39.5, "HSE06": 74.3}, {"member": "n = 4 (Al28Sc16Hf4C4N44)", "r²SCAN+rVV10": 70.5, "r²SCAN": 79.3, "PBEsol": 40.3, "LDA": 34.4, "HSE06": 69.6}], "agreement": {"margin": 2.0, "all methods": {"on_each_member's_sign": {"agree": 4, "disagree": 0}, "on_each_pair's_order": {"agree": 6, "disagree": 0}}, "r²SCAN against r²SCAN+rVV10": {"on_each_member's_sign": {"agree": 4, "disagree": 0}, "on_each_pair's_order": {"agree": 6, "disagree": 0}, "mean_difference": 9.2, "mean_absolute_difference_as_percent_of_the_mean_size": 12.0, "mean_absolute_difference_in_changes_between_members_as_percent_of_their_mean_size": 4.8}, "PBEsol against r²SCAN+rVV10": {"on_each_member's_sign": {"agree": 4, "disagree": 0}, "on_each_pair's_order": {"agree": 6, "disagree": 0}, "mean_difference": -29.8, "mean_absolute_difference_as_percent_of_the_mean_size": 38.8, "mean_absolute_difference_in_changes_between_members_as_percent_of_their_mean_size": 9.5}, "LDA against r²SCAN+rVV10": {"on_each_member's_sign": {"agree": 4, "disagree": 0}, "on_each_pair's_order": {"agree": 6, "disagree": 0}, "mean_difference": -36.0, "mean_absolute_difference_as_percent_of_the_mean_size": 46.8, "mean_absolute_difference_in_changes_between_members_as_percent_of_their_mean_size": 2.4}, "HSE06 against r²SCAN+rVV10": {"on_each_member's_sign": {"agree": 4, "disagree": 0}, "on_each_pair's_order": {"agree": 6, "disagree": 0}, "mean_difference": -1.2, "mean_absolute_difference_as_percent_of_the_mean_size": 1.6, "mean_absolute_difference_in_changes_between_members_as_percent_of_their_mean_size": 4.8}}}, {"quantity": "the barrier on the lowest free path found, in meV per formula unit", "methods_and_checks": ["DFT, from structures that the learned potential PET-MAD proposed. Each semilocal functional has its own relaxations, and any other method is a single point on those of r²SCAN+rVV10. A barrier is its top over the starting state, so it leaves out the larger climb from any lower structure on the way. On a free path the rows of atoms needn't reverse in step, so its barrier depends on the cell's size. The main method is r²SCAN+rVV10. The other methods have only the saddle that is highest in the main one. Barriers have no measured values. The nearest checks against measurements follow, for r²SCAN+rVV10. The steepest slope of a uniform reversal's energy against its polarisation, in stress-free cells, against alloy films' coercive fields: 4.0 times as large on 9 values (mark 50%). This missed our marks. In clamped AlScN it's 6 times. Films switch by nuclei and moving walls. That slope's relative changes, against those of coercive fields: the changes are 39% off; 12 of 14 go the right way. This met our marks."], "members": [{"member": "n = 0 (Al32Sc16N48)", "r²SCAN+rVV10": 60.0, "r²SCAN": 58.1, "PBEsol": 56.9, "HSE06": 56.9}, {"member": "n = 1 (Al31Sc16HfCN47)", "note": "Its own record lists a doubt. In PBEsol and LDA no saddle was found near the free path's top, so it has no value there.", "r²SCAN+rVV10": 65.3, "r²SCAN": 64.7, "HSE06": 62.6}, {"member": "n = 2 (Al30Sc16Hf2C2N46)", "note": "Its own record lists a doubt. In LDA no saddle was found near the free path's top, so it has no value there.", "r²SCAN+rVV10": 59.3, "r²SCAN": 59.8, "PBEsol": 49.6, "HSE06": 56.7}, {"member": "n = 4 (Al28Sc16Hf4C4N44)", "r²SCAN+rVV10": 48.1, "r²SCAN": 49.9, "PBEsol": 35.2, "LDA": 30.8, "HSE06": 45.7}]}, {"quantity": "the polarisation that reverses by the layered hexagonal structure, in μC/cm²", "methods_and_checks": ["DFT, from structures that the learned potential PET-MAD proposed. Each semilocal functional has its own relaxations, and any other method is a single point on those of r²SCAN+rVV10. The nearest checks against measurements follow, for r²SCAN+rVV10. The polarisation, against the remanent one of AlScN, AlBN, AlYN, AlGdN, GaScN and ZnMgO films: 7% off on 15 values (mark 10%); the changes are 37% off; 6 of 6 go the right way. This met our marks."], "members": [{"member": "n = 0 (Al32Sc16N48)", "r²SCAN+rVV10": 110.5, "r²SCAN": 111.3, "PBEsol": 108.4, "LDA": 108.6}, {"member": "n = 1 (Al31Sc16HfCN47)", "r²SCAN+rVV10": 104.9, "r²SCAN": 106.2, "PBEsol": 102.0, "LDA": 101.6}, {"member": "n = 2 (Al30Sc16Hf2C2N46)", "r²SCAN+rVV10": 101.6, "r²SCAN": 103.1, "PBEsol": 98.2, "LDA": 97.5}, {"member": "n = 4 (Al28Sc16Hf4C4N44)", "r²SCAN+rVV10": 92.8, "r²SCAN": 94.6, "PBEsol": 87.2, "LDA": 85.3}], "agreement": {"margin": 0.3, "all methods": {"on_each_member's_sign": {"agree": 4, "disagree": 0}, "on_each_pair's_order": {"agree": 6, "disagree": 0}}, "r²SCAN against r²SCAN+rVV10": {"on_each_member's_sign": {"agree": 4, "disagree": 0}, "on_each_pair's_order": {"agree": 6, "disagree": 0}, "mean_difference": 1.35, "mean_absolute_difference_as_percent_of_the_mean_size": 1.3, "mean_absolute_difference_in_changes_between_members_as_percent_of_their_mean_size": 5.7}, "PBEsol against r²SCAN+rVV10": {"on_each_member's_sign": {"agree": 4, "disagree": 0}, "on_each_pair's_order": {"agree": 6, "disagree": 0}, "mean_difference": -3.5, "mean_absolute_difference_as_percent_of_the_mean_size": 3.4, "mean_absolute_difference_in_changes_between_members_as_percent_of_their_mean_size": 19.5}, "LDA against r²SCAN+rVV10": {"on_each_member's_sign": {"agree": 4, "disagree": 0}, "on_each_pair's_order": {"agree": 6, "disagree": 0}, "mean_difference": -4.2, "mean_absolute_difference_as_percent_of_the_mean_size": 4.1, "mean_absolute_difference_in_changes_between_members_as_percent_of_their_mean_size": 31.2}}}]}